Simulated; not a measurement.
{"formula": "Ca3SbO6", "space_group": "R-3", "property": "plasma frequency and Fermi velocity", "method": {"name": "r²SCAN", "program": "The DFT code and BoltzTraP2 26.3.1", "known_error": "In our tests on 28 metals, its plasma frequencies missed the measured ones by 13% in the median and were mostly too high, most of all in the magnets Fe and FeSn, at 1.7 and 2.6 times the measured."}, "notes": ["BoltzTraP2 interpolated the bands from 342 irreducible k-points. The sums over the Fermi surface are at 300 K, without spin–orbit coupling. The plasma frequency is Drude's, unscreened. All electrons are taken to have one mean free path λ, which isn't calculated. Correlations that make electrons heavier are left out.", "These are the figures of the magnetic order that is given, and can change much with that order.", "The remaining notes are on the crystal's structure and ground state.", "Without a U, r²SCAN can turn an insulating oxide or halide with moments into a metal.", "r²SCAN can give a metal moments that are too large, or that the real one lacks, and can choose the wrong order."], "structure": {"cell": {"a": 9.488, "c": 11.078}, "sites": [["Ca", "18f", 0.0381, 0.2682, 0.2073], ["Sb", "3a", 0, 0, 0], ["Sb", "3b", 0, 0, 0.5], ["O", "18f", 0.026, 0.1783, 0.8918], ["O", "18f", 0.0288, 0.1906, 0.4045]], "relaxed_in": "r²SCAN", "starting_structure": "a calculated one from the Alexandria database"}, "values": {"plasma_frequency_eV": 1.0, "rms_fermi_velocity_1e5_m_per_s": 0.86, "resistivity_times_mean_free_path_1e-16_ohm_m2": 44.0, "lowest_plasma_frequency_eV": 0.88, "highest_plasma_frequency_eV": 1.05, "resistivity_times_mean_free_path_along_best_axis_1e-16_ohm_m2": 40.2, "resistivity_times_mean_free_path_along_worst_axis_1e-16_ohm_m2": 54.3, "spin_polarisation_of_current_percent": -100}, "ground_state": {"method": "r²SCAN", "program": "dft", "energy_above_hull_meV_per_atom": 56, "magnetic_order": "ferromagnetic"}, "notes_on_the_results": {"notes": ["The plasma frequency is 1.05 eV in the ab plane and 0.88 along c, with a root mean square of 1.00.", "The resistivity times λ is 40.2 × 10⁻¹⁶ Ω m² in the ab plane and 54.3 along c, with a harmonic mean of 44.0.", "The mean plasma frequency is 0.00 eV for the majority spin and 1.00 eV for the minority spin, which add in squares. In these sums the two spins have 0.00 and 0.75 states per eV and atom. With one relaxation time, the current's spin polarisation is 100%, in favour of the minority spin."]}, "run_times": {"this_property": ["r²SCAN single point with band energies, 5 runs (20 atoms, 432 k-points, spin-polarised): from 30 s (bands at 46 k-points) to 64 s (bands at 320 k-points) on 16 vCPUs, summing to 4.2 min.", "BoltzTraP2, band interpolation and Boltzmann transport, 3 runs (20 atoms, 13 bands): from 3 s (46 irreducible k-points) to 3 s (342 irreducible k-points) on 4 vCPUs (Intel Xeon), summing to 9 s.", "Together these used 69 vCPU-minutes."]}}